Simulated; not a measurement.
{"formula": "AlSb", "space_group": "F-43m", "property": "barrier to an ion's migration", "of": {"ion": "Sb", "charge": -3, "mechanism": "vacancy", "path": "the easiest"}, "method": {"name": "a search for hops in the learned potential PET-MAD, which gave no path to be calculated in r²SCAN+rVV10", "program": "UPET 0.3.1 and ASE 3.30", "known_error": "Ions with a charge of over 2, whose supercells err more, weren't tested against measurements, but plain r²SCAN missed 15 measured barriers of other vacancies by 0.12 eV on average."}, "notes": ["Within one search, any second potential only recalculates the energies, with no atom moved, and its figures aren't given here.", "The values leave out spin–orbit coupling.", "The remaining notes are on the crystal's structure and ground state.", "The gap in r²SCAN+rVV10 is typically 20 to 30% too narrow, by our tests.", "With spin–orbit coupling a gap in r²SCAN+rVV10 is usually too narrow, so it needn't be nearer the real one than the gap without."], "values": {"barrier_eV": null}, "structure": {"cell": {"a": 6.159}, "sites": [["Al", "4a", 0, 0, 0], ["Sb", "4c", 0.25, 0.25, 0.25]], "relaxed_in": "r²SCAN+rVV10", "starting_structure": "a measured one from the Crystallography Open Database"}, "ground_state": {"method": "r²SCAN+rVV10", "program": "dft", "energy_above_hull_meV_per_atom": 0, "magnetic_order": "none"}, "notes_on_the_results": {"notes": ["No barrier is given, since in the learned potential PET-MAD the atoms round the vacancy rearrange too far for it to be followed from site to site. That rests on structures that the potential relaxed and DFT didn't."]}, "run_times": {"this_property": ["The learned potential PET-MAD, relaxations and nudged elastic bands for a vacancy's hops, unfinished (53 atoms): 52 s on 16 vCPUs (AMD EPYC)."]}}